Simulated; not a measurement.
{"formula": "HgIn2Se4", "space_group": "I-4", "property": "relaxed structure and ground state", "method": {"name": "r²SCAN", "program": "VASP 6.6.1", "in_general": "The crystal is relaxed with density functional theory in VASP, a plane-wave PAW code, using r²SCAN, a meta-GGA functional, with spin. DFT starts from a learned potential's guess (PET-MAD or PET-OMat) where that lies near the starting structure, and from the starting structure too where the guess goes far. A few collinear magnetic orders are tried wherever a moment survives, and the relaxation keeps the starting symmetry unless such an order lowers it. All this is at 0 K, for perfectly ordered crystals, without zero-point energy, spin–orbit coupling, a Hubbard U or long-range dispersion forces. VASP gives the energies, forces and stresses, and our own optimiser moves the atoms and the cell, with the stress corrected for the finite cutoff."}, "structure": {"cell": {"a": 5.944, "c": 11.655}, "sites": [["Hg", "2a", 0, 0, 0], ["In", "2b", 0, 0, 0.5], ["In", "2c", 0, 0.5, 0.25], ["Se", "8g", 0.2259, 0.2626, 0.6372]], "relaxed_in": "r²SCAN", "starting_structure": "a measured one from the Crystallography Open Database", "before_relaxation": {"space_group": "I-4", "cell": {"a": 5.764, "c": 11.8}, "sites": [["Hg", "2a", 0, 0, 0], ["In", "2b", 0, 0, 0.5], ["In", "2c", 0, 0.5, 0.25], ["Se", "8g", 0.23, 0.27, 0.637]]}}, "values": {"volume_Å3_per_atom": 29.42, "density_g_per_cm3": 6.02, "formation_energy_eV_per_atom": -0.595, "cohesive_energy_eV_per_atom": 2.79, "band_gap_eV": 1.03, "least_direct_gap_eV": 1.03, "magnetic_order": "none"}, "measured": ["Measured at an unlisted temperature: a = 5.764 Å and c = 11.800 Å (Hahn et al., Zeitschrift für anorganische und allgemeine Chemie 279, 241, 1955; COD 1537377). The relaxed volume is 5.0% larger. In the measured cell, the relaxed fractional coordinates put every atom within 0.05 Å of its measured place."], "notes_on_the_results": {"notes": ["Relaxed HgIn₂Se₄: space group I-4, 7 atoms in the primitive cell, 29.42 Å³ per atom, 6.02 g/cm³", "Neighbours: Hg has 4 Se at 2.68 Å [HgSe₄ tetrahedron]. In1 has 4 Se at 2.61 Å [InSe₄ tetrahedron, angles 104 to 112°]. In2 has 4 Se at 2.61 Å [InSe₄ tetrahedron, angles 105 to 120°]. Se has 2 In at 2.61 Å and 1 Hg at 2.68 Å.", "Formation energy: −0.595 eV per atom, from solid Hg (space group R-3m), tetragonal In (space group I4/mmm) and trigonal Se (space group P3_121).", "Magnetism: no moments survive from a start with parallel spins.", "Band gap (r²SCAN): 1.03 eV, direct, at Γ."]}, "run_times": {"this_calculation": ["VASP, r²SCAN single point, 2 runs (7 atoms): 87 s (3×3×3 k-mesh, spin-polarised, light settings) and 4.2 min (5×5×5 k-mesh) on 4 vCPUs (Intel Xeon).", "The learned potential PET-OMat, finite-difference Hessian to precondition DFT's relaxation (7 atoms): 11 s on 4 vCPUs (AMD EPYC).", "VASP, r²SCAN relaxation (7 atoms, 3×3×3 k-mesh, 3 steps): 3.8 min on 4 vCPUs (Intel Xeon).", "VASP, r²SCAN single point with band energies (7 atoms, 4×4×4 k-mesh, bands at 65 k-points): 10 min on 4 vCPUs (Intel Xeon).", "Together these used 78 vCPU-minutes."]}}